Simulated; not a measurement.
{"formula": "MgZnSi2P4", "space_group": "I-4", "property": "electric field gradients and quadrupole couplings", "method": {"name": "r²SCAN", "program": "dft", "known_error": "In our tests on 74 crystals, 83 quadrupole couplings of various elements lay typically 10% from the measured ones, and within 25% four times in five, though small ones can be far off."}, "notes": ["The gradients are for atoms at rest. Vzz is the tensor's principal value of largest size. A coupling is the size of eQVzz/h, for the isotope's tabulated quadrupole moment Q (Stone, IAEA, INDC(NDS)-0833, 2021). A site's number counts its element's sites in the structure's order.", "The remaining notes are on the crystal's structure and ground state.", "The gap in r²SCAN is typically 20 to 30% too narrow, by our tests."], "structure": {"cell": {"a": 5.526, "c": 10.43}, "sites": [["Mg", "2a", 0, 0, 0], ["Zn", "2c", 0, 0.5, 0.25], ["Si", "2b", 0, 0, 0.5], ["Si", "2d", 0, 0.5, 0.75], ["P", "8g", 0.2201, 0.2414, 0.6288]], "relaxed_in": "r²SCAN", "starting_structure": "a calculated one from the Open Quantum Materials Database"}, "values": {"sites": {"Mg": {"Vzz_1e21_V_per_m2": 0.74, "asymmetry": 0.0, "isotope": "25Mg", "quadrupole_coupling_size_MHz": 3.57, "highest_NQR_line_MHz": 1.07}, "Zn": {"Vzz_1e21_V_per_m2": 2.49, "asymmetry": 0.0, "Vzz_axis": "along c", "isotope": "67Zn", "quadrupole_coupling_size_MHz": 7.35, "highest_NQR_line_MHz": 2.21}, "Si1": {"Vzz_1e21_V_per_m2": -0.38, "asymmetry": 0.0}, "Si2": {"Vzz_1e21_V_per_m2": 0.42, "asymmetry": 0.0}, "P": {"Vzz_1e21_V_per_m2": -7.0, "asymmetry": 0.7}}}, "ground_state": {"method": "r²SCAN", "program": "dft", "energy_above_hull_meV_per_atom": 16, "magnetic_order": "none"}, "run_times": {"this_property": ["r²SCAN single point with electric field gradients (8 atoms, 245 k-points): 10 s on 4 vCPUs (AMD EPYC)."]}}